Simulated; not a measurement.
{"formula": "Hf3Ti2As3", "space_group": "P6_3/mcm", "property": "electric field gradients and quadrupole couplings", "method": {"name": "r²SCAN", "program": "dft", "known_error": "In our tests on 74 crystals, 83 quadrupole couplings of various elements lay typically 10% from the measured ones, and within 25% four times in five, though small ones can be far off."}, "notes": ["The gradients are for atoms at rest. Vzz is the tensor's principal value of largest size. A coupling is the size of eQVzz/h, for the isotope's tabulated quadrupole moment Q (Stone, IAEA, INDC(NDS)-0833, 2021).", "Spin–orbit coupling is left out, which can move the gradients at and beside Hf. In our tests it moved some heavy elements' by next to nothing, and Bi's in Bi₂Se₃ by over half."], "caution": "Some of these results are doubtful; see the notes after them.", "values": {"sites": {"Hf": {"Vzz_1e21_V_per_m2": -8.31, "asymmetry": 0.1, "isotope": "177Hf", "quadrupole_coupling_size_MHz": 677, "highest_NQR_line_MHz": 145}, "Ti": {"Vzz_1e21_V_per_m2": -1.87, "asymmetry": 0.0, "isotope": "49Ti", "quadrupole_coupling_size_MHz": 11.2, "highest_NQR_line_MHz": 2.39}, "As": {"Vzz_1e21_V_per_m2": 5.13, "asymmetry": 0.22, "Vzz_axis": "along c", "isotope": "75As", "quadrupole_coupling_size_MHz": 38.6, "highest_NQR_line_MHz": 19.4}}}, "structure": {"cell": {"a": 7.774, "c": 5.297}, "sites": [["Hf", "6g", 0.254, 0, 0.25], ["Ti", "4d", "1/3", "2/3", 0], ["As", "6g", 0.6086, 0, 0.25]], "relaxed_in": "r²SCAN", "starting_structure": "a calculated one, made by putting other elements into a structure from the Materials Project or the Crystallography Open Database and relaxing it with the learned potential PET-OMat"}, "ground_state": {"method": "r²SCAN", "program": "dft", "energy_above_hull_meV_per_atom": 88, "magnetic_order": "none"}, "notes_on_the_results": {"notes": ["By Löwdin's projections, As's p orbital along the axis of Vzz holds 1.23 electrons, and the two across it 1.29 each on average. These counts move charge from anions to cations, so they compare only between sites with like neighbours, and to about 0.03 electron. In our tests an imbalance of under 0.2 electron followed the gradient poorly.", "At Hf and Ti, a coarser mesh of k-points may change the gradient by up to a quarter, or by 0.04 × 10²¹ V/m² where it is small."]}, "run_times": {"this_property": ["r²SCAN single point with electric field gradients (16 atoms, 768 k-points): 30 s on 16 vCPUs (Intel Xeon).", "r²SCAN single point with electric field gradients (16 atoms, 490 k-points): 69 s on 4 vCPUs (Intel Xeon).", "r²SCAN single point (16 atoms, 490 k-points): 97 s on 4 vCPUs (Intel Xeon).", "Together these used 19 vCPU-minutes."]}}